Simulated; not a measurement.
{"formula": "BaSr4Fe5O15", "space_group": "Cmmm", "property": "electric field gradients and quadrupole couplings", "method": {"name": "r²SCAN+U (U = 2.5 eV on Fe)", "program": "dft", "known_error": "In our tests on 74 crystals, none a known magnet or with a U, 83 quadrupole couplings lay typically 10% from the measured ones, but small ones can be far off, and in four salts with nearly degenerate d orbitals Fe's Mössbauer splittings were mostly 1.6 to 3 times too large."}, "notes": ["The gradients are for atoms at rest. Vzz is the tensor's principal value of largest size. A coupling is the size of eQVzz/h, for the isotope's tabulated quadrupole moment Q (Stone, IAEA, INDC(NDS)-0833, 2021). A site's number counts its element's sites in the structure's order.", "The gradients are those of the magnetic state, whose order, uneven filling of the orbitals or slight distortion can give a site a gradient or an asymmetry that the structure's symmetry forbids. Where it makes a site's atoms differ, the largest is given. An NQR line leaves out the hyperfine field of that order, which would split it.", "The remaining notes are on the crystal's structure and ground state.", "r²SCAN+U can choose the wrong magnetic order, or give one to a crystal that really has none."], "caution": "The crystal's structure or ground state is in some doubt; see the notes after the results.", "structure": {"cell": {"a": 5.481, "b": 27.391, "c": 3.87}, "sites": [["Ba", "2a", 0, 0, 0], ["Sr", "4i", 0, 0.2005, 0], ["Sr", "4i", 0, 0.3989, 0], ["Fe", "2c", 0.5, 0, 0.5], ["Fe", "4j", 0, 0.1014, 0.5], ["Fe", "4j", 0, 0.2996, 0.5], ["O", "2b", 0.5, 0, 0], ["O", "4f", 0.25, 0.25, 0.5], ["O", "4i", 0, 0.1028, 0], ["O", "4i", 0, 0.2995, 0], ["O", "8q", 0.2453, 0.4478, 0.5], ["O", "8q", 0.2497, 0.3489, 0.5]], "relaxed_in": "r²SCAN+U (U = 2.5 eV on Fe)", "starting_structure": "a calculated one from the Materials Project"}, "values": {"sites": {"Ba": {"Vzz_1e21_V_per_m2": -3.13, "asymmetry": 0.44, "isotope": "137Ba", "quadrupole_coupling_size_MHz": 17.9, "highest_NQR_line_MHz": 9.23}, "Sr1": {"Vzz_1e21_V_per_m2": -0.85, "asymmetry": 0.27, "isotope": "87Sr", "quadrupole_coupling_size_MHz": 6.29, "highest_NQR_line_MHz": 1.04}, "Sr2": {"Vzz_1e21_V_per_m2": -0.76, "asymmetry": 0.24, "isotope": "87Sr", "quadrupole_coupling_size_MHz": 5.58, "highest_NQR_line_MHz": 0.925}, "Fe1": {"Vzz_1e21_V_per_m2": -1.16, "asymmetry": 0.69}, "Fe2": {"Vzz_1e21_V_per_m2": null}, "Fe3": {"Vzz_1e21_V_per_m2": null}, "O1": {"Vzz_1e21_V_per_m2": 12.4, "asymmetry": 0.04, "Vzz_axis": "along c (towards a neighbouring Fe)", "isotope": "17O", "quadrupole_coupling_size_MHz": 7.68, "highest_NQR_line_MHz": 2.3}, "O2": {"Vzz_1e21_V_per_m2": 13.1, "asymmetry": 0.01, "Vzz_axis": "towards a neighbouring Fe", "isotope": "17O", "quadrupole_coupling_size_MHz": 8.08, "highest_NQR_line_MHz": 2.42}, "O3": {"Vzz_1e21_V_per_m2": 13.0, "asymmetry": 0.02, "Vzz_axis": "along c (towards a neighbouring Fe)", "isotope": "17O", "quadrupole_coupling_size_MHz": 8.07, "highest_NQR_line_MHz": 2.42}, "O4": {"Vzz_1e21_V_per_m2": 13.0, "asymmetry": 0.01, "Vzz_axis": "along c (towards a neighbouring Fe)", "isotope": "17O", "quadrupole_coupling_size_MHz": 8.06, "highest_NQR_line_MHz": 2.42}, "O5": {"Vzz_1e21_V_per_m2": 12.9, "asymmetry": 0.01, "Vzz_axis": "towards a neighbouring Fe", "isotope": "17O", "quadrupole_coupling_size_MHz": 8.01, "highest_NQR_line_MHz": 2.4}, "O6": {"Vzz_1e21_V_per_m2": 13.1, "asymmetry": 0.0, "Vzz_axis": "towards a neighbouring Fe", "isotope": "17O", "quadrupole_coupling_size_MHz": 8.09, "highest_NQR_line_MHz": 2.43}}}, "ground_state": {"method": "r²SCAN+U", "program": "dft", "energy_above_hull_meV_per_atom": 12, "magnetic_order": "ferromagnetic"}, "notes_on_the_results": {"notes": ["In 10²¹ V/m², Vzz comes out as +0.17 (asymmetry 0.36) at Fe2 and −0.26 (asymmetry 0.72) at Fe3. That isn't given as a value, since it changes much with the k-points.", "By Löwdin's projections, O2's p orbital along the axis of Vzz holds 1.48 electrons, and the two across it 1.76 each on average; O3's p orbital along the axis of Vzz holds 1.48 electrons, and the two across it 1.75 each on average; O6's p orbital along the axis of Vzz holds 1.47 electrons, and the two across it 1.76 each on average. These counts move charge from anions to cations, so they compare only between sites with like neighbours, and to about 0.03 electron. In our tests such counts followed large changes of a gradient, but not always those of about 10%.", "At Ba, Sr1, Sr2 and Fe1, a coarser mesh of k-points may change the gradient by up to a quarter, or by 0.04 × 10²¹ V/m² where it is small.", "The remaining notes are on the crystal's structure and ground state.", "The crystal's relaxation began in space group Immm with 50 atoms in the primitive cell, and ended within 0.03 Å of the higher symmetry of space group Cmmm.", "The electrons with a U may settle in several states, and this is the lowest that a search found in this cell.", "The crystal comes out as a metal with its U, which suits insulators: a U favours moments, and an order of charges or orbitals that would open a gap can be missed."]}, "run_times": {"this_property": ["r²SCAN+U single point with electric field gradients, 2 runs (50 atoms, spin-polarised): 2.0 min (96 k-points) and 3.2 min (240 k-points) on 16 vCPUs (AMD EPYC).", "r²SCAN+U single point (50 atoms, 160 k-points, spin-polarised): 3.0 min on 16 vCPUs (AMD EPYC).", "Together these used 2.2 vCPU-hours."]}}